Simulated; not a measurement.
{"formula": "Sr4Tc3O10", "space_group": "I4/mmm", "property": "effective masses", "method": {"name": "r²SCAN without spin–orbit coupling or phonons, as the bare bands' conductivity masses, averaged over each edge's carriers at 300 K", "program": "The DFT code and BoltzTraP2 26.3.1", "known_error": "We have no test on magnets, whose masses depend strongly on the functional."}, "notes": ["A carrier's mass is the harmonic mean over directions.", "The distance to the next band is the least at one k-point, among the states within 0.1 eV of the edge.", "The moments are held in their order, which a real crystal may have lost at 300 K. Another order, even of nearly the same energy, can halve or double a heavy mass.", "Values are capped at 50 mₑ. A heavier mass is only rough, and the interpolation's noise can make it far too light.", "The remaining notes are on the crystal's structure and ground state.", "r²SCAN can choose the wrong magnetic order, or give one to a crystal that really has none."], "caution": "Some of these results are doubtful; see the notes after them.", "values": {"electron_mass_mₑ": 1.8, "electron_masses_by_direction_mₑ": {"in the ab plane": 1.4, "along c": 3.4}, "electron_density_of_states_mass_mₑ": 3.6, "effective_density_of_conduction_states_at_300_K_per_cm3": 1.7e+20, "distance_to_the_next_conduction_band_of_its_spin_eV": 0.0, "hole_mass_mₑ": 1.7, "hole_masses_by_direction_mₑ": {"in the ab plane": 1.1, "along c": "over 50"}, "hole_density_of_states_mass_mₑ": 2.4, "effective_density_of_valence_states_at_300_K_per_cm3": 9.4e+19, "distance_to_the_next_valence_band_of_its_spin_eV": 0.04}, "structure": {"cell": {"a": 3.951, "c": 28.477}, "sites": [["Sr", "4e", 0, 0, 0.2969], ["Sr", "4e", 0, 0, 0.4311], ["Tc", "2a", 0, 0, 0], ["Tc", "4e", 0, 0, 0.1407], ["O", "4c", 0, 0.5, 0], ["O", "4e", 0, 0, 0.0698], ["O", "4e", 0, 0, 0.2113], ["O", "8g", 0, 0.5, 0.1399]], "relaxed_in": "r²SCAN", "starting_structure": "a calculated one from the Alexandria database"}, "ground_state": {"method": "r²SCAN", "program": "dft", "energy_above_hull_meV_per_atom": 2, "magnetic_order": "antiferromagnetic"}, "notes_on_the_results": {"notes": ["Holes: 1.15 mₑ in the ab plane and 72 along c, with a harmonic mean of 1.71. Their density-of-states mass, with all bands and valleys, is 2.41 mₑ. At the edge's own wavevector, the next band of its spin lies 0.09 eV lower. Among the states within 0.1 eV of the edge, that vertical distance falls to about 0.04 eV.", "The gap of these bands, 1.49 eV, is well under HSE06's, 2.83, so their edges may be other states than the real ones, or have other shapes.", "The magnetic cell is twice as large as the crystal's primitive cell. That folds the bands, so the next band can be the same one, brought from another wavevector.", "The remaining notes are on the crystal's structure and ground state.", "Without a U, the gap in r²SCAN of a compound with moments on an open d shell can be several times too narrow."]}, "run_times": {"this_property": ["r²SCAN single point with band energies, 7 runs (34 atoms, 96 k-points, spin-polarised): from 20 s (bands at 1 k-point) to 6.2 min (bands at 320 k-points) on 16 vCPUs (Intel Xeon), summing to 20 min.", "BoltzTraP2, band interpolation and Boltzmann transport (34 atoms, 28 bands, 479 irreducible k-points): 21 s on 4 vCPUs (AMD EPYC).", "Together these used 5.3 vCPU-hours."]}}